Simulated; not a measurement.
{"formula": "Sr6Bi2SbI3", "space_group": "C2/m", "property": "Mössbauer parameters", "of": {"nucleus": "121Sb"}, "method": {"name": "r²SCAN+rVV10", "program": "dft", "known_error": "In our tests its isomer shifts missed 16 measured ones by 0.5 mm/s on average, and its quadrupole couplings missed 83 measured ones of various elements, three of them Sb's, by 10% in the median."}, "notes": ["The parameters are for atoms at rest. Velocities are for the γ ray of 37.13 keV. The coupling is eQVzz, for the ground level's tabulated quadrupole moment Q of −543 mb (Stone, IAEA, INDC(NDS)-0833, 2021).", "The isomer shift is against InSb, from the density at the nucleus by a straight line that is fitted to the measured shifts of 16 sites. In our tests that line put InSb itself at +0.47 mm/s, and not at zero. How well it ranks similar crystals hasn't been tested.", "Spin–orbit coupling is left out, which can move the gradients at and beside Bi, Sb and I. In our tests it moved some heavy elements' by next to nothing, and Bi's in Bi₂Se₃ by over half.", "The remaining notes are on the crystal's structure and ground state.", "Without spin–orbit coupling, the gap in r²SCAN+rVV10 of a compound of Pb, Bi or Po can be far wider than the real one, as it is in PbTe and Bi₂Te₃.", "With spin–orbit coupling a gap in r²SCAN+rVV10 is usually too narrow, so it needn't be nearer the real one than the gap without."], "structure": {"cell": {"a": 8.431, "b": 14.603, "c": 8.276, "beta": 109.84}, "sites": [["Sr", "4i", 0.2586, 0, 0.7851], ["Sr", "8j", 0.2368, 0.1651, 0.2151], ["Bi", "4g", 0, 0.3333, 0], ["Sb", "2a", 0, 0, 0], ["I", "2d", 0, 0.5, 0.5], ["I", "4h", 0, 0.1664, 0.5]], "relaxed_in": "r²SCAN+rVV10", "starting_structure": "a calculated one from the Alexandria database"}, "values": {"sites": {"Sb": {"isomer_shift_mm_per_s": 1.53, "quadrupole_coupling_mm_per_s": -2.5, "Vzz_1e21_V_per_m2": 5.7, "asymmetry": 0.0, "Vzz_axis": "at 59° to its shortest bond (to Sr)"}}}, "ground_state": {"method": "r²SCAN+rVV10", "program": "dft", "energy_above_hull_meV_per_atom": 13, "magnetic_order": "none"}, "notes_on_the_results": {"notes": ["By Löwdin's projections, Sb's valence shell holds 1.47 s and 4.14 p electrons, of which the p orbital along the axis of Vzz holds 1.39 electrons, and the two across it 1.38 each on average. These counts move charge from anions to cations, so they compare only between sites with like neighbours, and to about 0.03 electron. In our tests an imbalance of under 0.2 electron followed the gradient poorly. In a few test crystals an s electron was worth about −19 mm/s of shift, and a p electron +1."]}, "run_times": {"this_property": ["r²SCAN+rVV10 single point with electric field gradients (12 atoms, 100 k-points): 25 s on 16 vCPUs (Intel Xeon).", "r²SCAN+rVV10 single point (12 atoms, 100 k-points): 14 s on 16 vCPUs (AMD EPYC).", "Together these used 10 vCPU-minutes."]}}